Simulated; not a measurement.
{"formula": "TiCoSb", "space_group": "F-43m", "property": "the elastic constants, and the bulk, shear and Young's moduli", "method": {"name": "small strains, starting from the crystal as relaxed in revPBE", "program": "our DFT code", "run_in": "revPBE", "as_run": ["Our DFT code strained the relaxed crystal, in revPBE."], "in_general": "The cell is strained slightly along each independent direction, its atoms are relaxed, and the elastic constants are read from the stresses, in the ground state's own method and magnetic order. The moduli are Hill's means for a dense polycrystal at 0 K. They say how a perfect crystal gives at first, and nothing of when it yields or breaks. Our DFT code, VASP or ABINIT gives the forces and stresses, and our own scripts fit the constants to them. Outside our DFT code they also relax the atoms, and they correct VASP's stress for its cutoff."}, "notes": ["Our DFT code strained the relaxed crystal, in revPBE."], "values": {"bulk_modulus_in_GPa": 135, "shear_modulus_in_GPa": 74, "Young's_modulus_in_GPa": 187}, "structure": {"cell": {"a": 5.924}, "sites": [["Ti", "4a", 0, 0, 0], ["Co", "4c", 0.25, 0.25, 0.25], ["Sb", "4b", 0.5, 0.5, 0.5]], "relaxed_in": "revPBE", "starting_structure": "a calculated one from the Materials Project"}, "notes_on_the_results": {"notes": ["Elastic constants in GPa (atoms relaxed under strains of about 1%): C₁₁ = 249, C₁₂ = 77.8, C₄₄ = 66.5.", "A polycrystal, by Hill's mean: bulk modulus 135 GPa, shear modulus 73.6 GPa, Young's modulus 187 GPa, Poisson's ratio 0.27."]}, "run_times": {"this_calculation": ["Our DFT code, revPBE relaxation in a fixed cell for the elastic constants, 2 runs (3 atoms, 7×7×7 k-mesh, 3 steps): 7 s each on 4 vCPUs."]}}